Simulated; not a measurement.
{"formula": "C13H13ClFNO6", "space_group": "P2_1", "property": "orbital make-up of the electronic states", "method": {"name": "r²SCAN+rVV10, with Löwdin's projections of the states", "program": "our DFT code", "known_error": "In our tests on 61 crystals, our DFT code and VASP agreed within 0.05 eV on a centre and 1 point on a share nine times in ten, but another choice of orbitals often changes a share by 10 to 60% of itself, and typically moves a centre by 0.1 eV, or by 0.3 for an early metal's d and 0.7 for a metal's p."}, "notes": ["Our DFT code projects the states on free atoms' orbitals, made orthogonal by Löwdin's method, and our own script averages over energy, so counts and shares are approximate.", "A shell's centre is the mean energy of the middle 80% of its filled states, over all its element's atoms, and its marks are the means around their 10% and 90% points. Its count includes its share of the bonds, so a formally empty shell has one too.", "What a shell has below the lowest energy that is counted, as in the 2s bands of N, O and F, is left out, so its count can be short.", "Energies are from the valence-band top, and states are counted down to −12 eV. A shell may have gaps between its marks, so its centre is a mean and needn't be a level. Weight in a distant band can pull a mark far out, and the centre too.", "The shares of the highest filled and the lowest empty state are means over any states that are degenerate with them. Those within 0.3 eV can differ, since a flatter band nearby can outweigh that state.", "The rest of the states lies in shells that aren't named, such as most elements' outer s, or in no orbital, as between the atoms.", "The remaining notes are on the crystal's structure and ground state.", "In a crystal of molecules, the gap in r²SCAN+rVV10 was typically 35 to 45% narrower than by G₀W₀ in our tests."], "values": {"filled_shells": {"C 2p": {"electrons_per_atom": 2.6, "centre_eV": -4.92, "lower_mark_eV": -9.0, "upper_mark_eV": -1.1}, "H 1s": {"electrons_per_atom": 0.7, "centre_eV": -5.22, "lower_mark_eV": -9.4, "upper_mark_eV": -2.5}, "O 2p": {"electrons_per_atom": 4.3, "centre_eV": -3.88, "lower_mark_eV": -8.0, "upper_mark_eV": -1.3}, "N 2p": {"electrons_per_atom": 1.9, "centre_eV": -7.79, "lower_mark_eV": -8.8, "upper_mark_eV": -6.1}, "Cl 3p": {"electrons_per_atom": 5.1, "centre_eV": -2.74, "lower_mark_eV": -5.9, "upper_mark_eV": -0.8}, "F 2p": {"electrons_per_atom": 5.3, "centre_eV": -5.36, "lower_mark_eV": -8.7, "upper_mark_eV": -3.1}}, "shares_within_0.3_eV_of_the_valence_band_top_percent": {"C 2p": 76, "Cl 3p": 21, "O 2p": 1, "the rest": 1}, "shares_within_0.3_eV_of_the_conduction_band_bottom_percent": {"O 2p": 52, "N 2p": 38, "C 2p": 4, "H 1s": 2, "the rest": 3}, "shares_of_the_highest_filled_state_percent": {"C 2p": 75, "Cl 3p": 23, "O 2p": 1, "the rest": 1}, "shares_of_the_lowest_empty_state_percent": {"O 2p": 52, "N 2p": 38, "C 2p": 4, "H 1s": 3, "the rest": 4}}, "structure": {"cell": {"a": 9.027, "b": 7.311, "c": 11.208, "beta": 111.8}, "sites": [["C", "2a", 0.0182, 0.0036, 0.4997], ["C", "2a", 0.0353, 0.4777, 0.6322], ["C", "2a", 0.0308, 0.3128, 0.0973], ["C", "2a", 0.0896, 0.5, 0.4385], ["C", "2a", 0.1971, 0.4516, 0.7016], ["C", "2a", 0.2511, 0.4754, 0.5089], ["C", "2a", 0.2661, 0.1399, 0.1753], ["C", "2a", 0.3092, 0.4535, 0.6424], ["C", "2a", 0.3521, 0.9142, 0.8637], ["C", "2a", 0.4297, 0.1228, 0.2849], ["C", "2a", 0.4382, 0.7818, 0.3279], ["C", "2a", 0.4674, 0.7838, 0.7264], ["C", "2a", 0.4865, 0.4405, 0.7189], ["H", "2a", 0.0069, 0.943, 0.8775], ["H", "2a", 0.0539, 0.704, 0.908], ["H", "2a", 0.0476, 0.9747, 0.3187], ["H", "2a", 0.0472, 0.3233, 0.0062], ["H", "2a", 0.0491, 0.5192, 0.3356], ["H", "2a", 0.1444, 0.0239, 0.5532], ["H", "2a", 0.2379, 0.917, 0.7831], ["H", "2a", 0.3348, 0.4731, 0.4602], ["H", "2a", 0.3371, 0.8702, 0.9509], ["H", "2a", 0.4096, 0.0476, 0.8769], ["H", "2a", 0.4001, 0.8195, 0.406], ["H", "2a", 0.4792, 0.1672, 0.6446], ["H", "2a", 0.5046, 0.4165, 0.8194], ["O", "2a", 0.1633, 0.7337, 0.2265], ["O", "2a", 0.1826, 0.2731, 0.1996], ["O", "2a", 0.2263, 0.0482, 0.079], ["O", "2a", 0.3172, 0.6293, 0.1333], ["O", "2a", 0.4075, 0.8931, 0.6415], ["O", "2a", 0.4548, 0.7789, 0.8399], ["N", "2a", 0.2943, 0.7097, 0.2206], ["Cl", "2a", 0.256, 0.4147, 0.8665], ["F", "2a", 0.4101, 0.1415, 0.4007]], "relaxed_in": "r²SCAN+rVV10", "starting_structure": "a measured one from the Crystallography Open Database"}, "ground_state": {"method": "r²SCAN+rVV10", "program": "our DFT code", "energy_above_hull_meV_per_atom": 355, "magnetic_order": "none"}, "notes_on_the_results": {"notes": ["The remaining notes are on the crystal's structure and ground state.", "Its volume ends 6% smaller than in the measured structure from which it began. The calculation leaves out thermal and zero-point expansion."]}, "run_times": {"this_property": ["Our DFT code, r²SCAN+rVV10 single point with density of states (70 atoms, 36 k-points, 336-point k-mesh for the density of states): 7.7 min on 16 vCPUs (Intel Xeon)."]}}